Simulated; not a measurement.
{"material": "ZrO2 with Sc on 6.25% of the cation sites and compensating vacancies on 1.56% of the O sites, as a (001) film at +1% biaxial strain", "wanted": "its permittivity, stiffness and piezoelectric constants", "series": ["Fluorite oxides with 2 Sc on cation sites and 1 anion vacancy, in a cell of 32 formula units, as a (001) film at +1% strain: the host changes", "ZrO2 with 2 X on cation sites and 1 anion vacancy, in a cell of 32 formula units, as a (001) film at +1% strain: the element X changes", "ZrO2 with 2 Sc on cation sites and 1 anion vacancy, in a cell of 32 formula units, as a (001) film: the strain changes"], "method": "Plane-wave PAW DFT in our DFT code, at 0 K, in a neutral periodic cell of 32 formula units, Zr30Sc2O63, with a smooth cutoff centred at 570 eV (510 in HSE06). Structures were searched with the learned potential PET-MAD, and relaxed on the forces of r²SCAN+rVV10. The cations are in one fixed quasi-random arrangement. Vacancies and guest anions are on the lowest sites that a search of each stress-free phase found. The search for the tetragonal phase leans against forms in which Hf and Zr lose their eighth bond, so such a form can lie lower. The film is a bulk cell with no surfaces, whose plane is held at this strain from the same composition's stress-free polar phase (positive is tensile). It can stretch and shear out of that plane. The other phases are clamped to that plane, each in the lowest of the orientations that fit it best. One that wasn't found may last in an orientation that fits less well. Values in r²SCAN, PBEsol and LDA are each relaxed again in that functional, on its own lattice. Gaps are between the last filled and the first empty level on four k-points that include Γ, after a search for lower electronic states, and HSE06's are on the r²SCAN+rVV10 structures. Optical permittivities and Born charges are by perturbation theory, on k-points that our DFT code refines. The ions' harmonic response, the stiffness and the Berry phases are by finite differences on the k-point (¼, ¼, ¼).", "definitions": "Permittivities are relative and at fixed strain, stiffnesses are at fixed field, and piezoelectric constants are the proper ones. All are those of one domain, with no part from moving walls, hopping defects or a change of phase. Axes 1, 2 and 3 are x, y and z, which lie along or near each cell's a, b and c. In the polar phase a is the long axis, and c points along the polarisation as counted from the fluorite structure. The tetragonal phase has a cell like the fluorite's, and its fourfold axis is that of its largest shift, which is usually a. d33f is along the normal of the film, with the plane across it clamped. A mean is a third of the trace. Stiffnesses are the slopes of the stress in the strained state, and C13 is that of σ3. The effective polar frequency is that at which one vibration with all the Born charges' strength would give the ions' part of the permittivity. The shifts are means along axis 3, for a field or a strain along it, and linearity is tested only there. Coordinations are Hoppe's effective ones.", "known_errors": ["Mean errors of r²SCAN+rVV10 against measurements at room temperature, with marks that were set beforehand: monoclinic and polar fluorites' static permittivity, 17% on 4 values (mark 25%); bulk yttria-stabilised zirconia's static permittivity, 21% on 4 values (mark 20%) and 44% on 1 change with doping, which misses; doped tetragonal and cubic films' static permittivity, 41% on 6 values (mark 25%), which misses; yttria-stabilised zirconia's optical permittivity, 9% on 1 value (mark 10%).", "For HfO2 and its alloys alone, the sizes were off by these amounts: static permittivity −31 to +145% (8 values).", "For ZrO2 and its alloys alone, the sizes were off by these amounts: static permittivity −11 to +27% (6 values); optical permittivity +9% (1 value).", "Laboratories differ by up to about half on these permittivities. Stiffnesses, piezoelectric constants, strained films and uncompensated vacancies weren't checked against measurements.", "Against denser k-meshes, in one or two doped cells, the semilocal permittivities, stiffnesses and e33 moved by 0.2% at most, and the shears' e by under 2%, but the one k-point splits tetragonal HfO2's two equal principal values by up to 6%.", "In 16 polar cells VASP, along our DFT code's patterns of shifts, differed on average by 2.9% in the ions' part of ε33, 3.7% in e33 and 0.6% in C33.", "In 3 doped hafnias, the standard deviation between two or three quasi-random arrangements was 0 to 2% in the monoclinic phase's mean static permittivity, 1 to 5% in the polar one's, 18 to 39% in the tetragonal one's and 7 to 43% in e33.", "In 5 doped zirconias, the standard deviation between two or three quasi-random arrangements was 0 to 1% in the monoclinic phase's mean static permittivity, 1 to 10% in the polar one's, 2 to 7% in the tetragonal one's and 3 to 32% in e33."], "doubts": ["Some of these results are doubtful; see the notes after them."], "phases": {"polar orthorhombic (Pca2₁)": {"mean_static_permittivity": {"r²SCAN+rVV10": 25.8, "r²SCAN": 26.8, "PBEsol": 27.3, "LDA": 25.3}, "static_permittivity_normal_to_the_film": {"r²SCAN+rVV10": 28.0, "r²SCAN": 28.9, "PBEsol": 28.8, "LDA": 26.8}, "static_permittivity_11_22_33": {"r²SCAN+rVV10": [21.7, 27.8, 28.0], "r²SCAN": [22.2, 29.1, 28.9], "PBEsol": [23.1, 29.9, 28.8], "LDA": [21.7, 27.4, 26.8]}, "mean_optical_permittivity": {"r²SCAN+rVV10": 5.0, "r²SCAN": 4.97, "PBEsol": 5.45, "LDA": 5.44}, "e33_C_per_m2": {"r²SCAN+rVV10": -1.74, "r²SCAN": -1.6, "PBEsol": -1.67, "LDA": -1.84}, "e31_C_per_m2": {"r²SCAN+rVV10": -1.94, "r²SCAN": -2.29, "PBEsol": -1.85, "LDA": -1.35}, "e32_C_per_m2": {"r²SCAN+rVV10": -1.81, "r²SCAN": -1.84, "PBEsol": -1.72, "LDA": -1.6}, "e15_C_per_m2": {"r²SCAN+rVV10": -0.33, "r²SCAN": -0.4, "PBEsol": -0.34, "LDA": -0.24}, "e24_C_per_m2": {"r²SCAN+rVV10": 0.64, "r²SCAN": 0.63, "PBEsol": 0.68, "LDA": 0.69}, "d33f_pm_per_V": {"r²SCAN+rVV10": -4.81, "r²SCAN": -4.4, "PBEsol": -4.78, "LDA": -5.12}, "C11_C22_C33_GPa": {"r²SCAN+rVV10": [317, 369, 362], "r²SCAN": [289, 365, 364], "PBEsol": [309, 356, 349], "LDA": [352, 376, 360]}, "C23_C13_C12_GPa": {"r²SCAN+rVV10": [117, 95, 114], "r²SCAN": [116, 84, 101], "PBEsol": [116, 96, 114], "LDA": [125, 115, 136]}, "C44_C55_C66_GPa": {"r²SCAN+rVV10": [79, 74, 105], "r²SCAN": [77, 67, 99], "PBEsol": [74, 70, 100], "LDA": [79, 80, 110]}, "gap_eV": {"r²SCAN+rVV10": 3.78, "r²SCAN": 3.86, "PBEsol": 3.41, "LDA": 3.36, "HSE06": 4.92}, "lattice_constants_A": {"r²SCAN+rVV10": [5.313, 5.111, 5.063], "r²SCAN": [5.329, 5.121, 5.078], "PBEsol": [5.299, 5.1, 5.049], "LDA": [5.253, 5.065, 5.007]}, "what_explains_them_in_r²SCAN+rVV10": {"angles_deg": [89.8, 89.8, 90.0], "volume_per_cation_site_A3": 34.37, "density_g_per_cm3": 5.79, "by_element": {"Sc": {"coordination": 6.1, "bond_A": 2.145, "bader_charge_e": 2.12, "mean_born_charge_e": 3.95, "shift_against_O_pm_per_MV_per_cm": 1.16, "shift_against_O_pm_per_percent_of_strain": -1.65}, "Zr": {"coordination": 6.6, "bond_A": 2.149, "bader_charge_e": 2.69, "mean_born_charge_e": 5.34, "shift_against_O_pm_per_MV_per_cm": 0.96, "shift_against_O_pm_per_percent_of_strain": -1.22}, "O": {"coordination": 3.4, "bond_A": 2.148, "bader_charge_e": -1.35, "mean_born_charge_e": -2.67}}, "mean_stress_in_the_plane_GPa": 4.2, "anions'_mean_polar_shift_A": 0.262, "vacancies'_and_guest_anions'_sites": [{"what": "anion vacancy", "bonded_sites": ["Sc", "Zr", "Zr"], "nearest_dopant_A": 2.0}], "effective_polar_frequency_per_cm": 295, "ions'_part_of_the_permittivity_33": {"linear": 23.1, "between fields of ±1 MV/cm": 23.1}, "with_the_ions_clamped": {"e33_C_per_m2": 0.6, "C33_GPa": 411}, "ions'_part_of_e33_C_per_m2": {"linear": -2.34, "between strains of ±0.5%": -2.34}}}, "tetragonal (P4₂/nmc)": {"orientation": "It has its fourfold axis in the film's plane.", "mean_static_permittivity": {"r²SCAN+rVV10": 64.5, "PBEsol": 101.8, "LDA": 52.1}, "static_permittivity_normal_to_the_film": {"r²SCAN+rVV10": 79.7, "PBEsol": 116.9, "LDA": 63.3}, "static_permittivity's_principal_values": {"r²SCAN+rVV10": [18.7, 75.5, 99.3], "PBEsol": [20.0, 92.7, 192.6], "LDA": [20.2, 62.1, 73.9]}, "mean_optical_permittivity": {"r²SCAN+rVV10": 5.01, "PBEsol": 5.47, "LDA": 5.47}, "gap_eV": {"r²SCAN+rVV10": 4.29, "PBEsol": 3.87, "LDA": 3.87, "HSE06": 5.42}, "lattice_constants_A": {"r²SCAN+rVV10": [5.313, 5.111, 5.052], "PBEsol": [5.299, 5.1, 5.038], "LDA": [5.253, 5.065, 4.993]}, "share_of_Hf_and_Zr_with_eight_bonds_of_those_that_vacancies_allow": {"r²SCAN+rVV10": 1.0, "PBEsol": 1.0, "LDA": 1.0}, "no_value": {"r²SCAN": "It relaxed to a structure nearer to the monoclinic phase. It ended 0.10 Å rms from the pure monoclinic phase, with 0 atoms over 0.7 Å from its sites, and 12% of the way to the tetragonal phase."}, "what_explains_them_in_r²SCAN+rVV10": {"angles_deg": [89.8, 90.0, 90.0], "volume_per_cation_site_A3": 34.29, "density_g_per_cm3": 5.802, "by_element": {"Sc": {"coordination": 5.6, "bond_A": 2.128, "bader_charge_e": 2.12, "mean_born_charge_e": 3.96, "shift_against_O_pm_per_MV_per_cm": 2.71}, "Zr": {"coordination": 6.2, "bond_A": 2.147, "bader_charge_e": 2.69, "mean_born_charge_e": 5.38, "shift_against_O_pm_per_MV_per_cm": 3.16}, "O": {"coordination": 3.1, "bond_A": 2.146, "bader_charge_e": -1.35, "mean_born_charge_e": -2.69}}, "mean_stress_in_the_plane_GPa": 5.4, "anions'_mean_tetragonal_shift_along_a_b_c_A": [0.29, 0.0, 0.0], "vacancies'_and_guest_anions'_sites": [{"what": "anion vacancy", "bonded_sites": ["Sc", "Zr", "Zr", "Zr"], "nearest_dopant_A": 2.1}], "effective_polar_frequency_per_cm": 175, "ions'_part_of_the_permittivity_33": {"linear": 74.6, "between fields of ±1 MV/cm": 72.1}}}, "monoclinic (P2₁/c)": {"orientation": "It has its long axis (when stress-free) along the film's normal and its twofold axis in the film's plane.", "mean_static_permittivity": {"r²SCAN+rVV10": 20.1, "r²SCAN": 20.6, "PBEsol": 21.0, "LDA": 19.7}, "static_permittivity_normal_to_the_film": {"r²SCAN+rVV10": 16.8, "r²SCAN": 17.3, "PBEsol": 17.5, "LDA": 16.4}, "static_permittivity's_principal_values": {"r²SCAN+rVV10": [16.6, 21.7, 22.0], "r²SCAN": [17.1, 22.2, 22.4], "PBEsol": [17.3, 22.6, 23.0], "LDA": [16.2, 21.0, 21.8]}, "mean_optical_permittivity": {"r²SCAN+rVV10": 4.86, "r²SCAN": 4.83, "PBEsol": 5.27, "LDA": 5.26}, "gap_eV": {"r²SCAN+rVV10": 3.87, "r²SCAN": 3.93, "PBEsol": 3.47, "LDA": 3.42, "HSE06": 4.99}, "lattice_constants_A": {"r²SCAN+rVV10": [5.313, 5.111, 5.246], "r²SCAN": [5.329, 5.121, 5.274], "PBEsol": [5.299, 5.1, 5.249], "LDA": [5.253, 5.065, 5.201]}, "what_explains_them_in_r²SCAN+rVV10": {"angles_deg": [99.0, 90.0, 90.0], "volume_per_cation_site_A3": 35.17, "density_g_per_cm3": 5.658, "by_element": {"Sc": {"coordination": 6.2, "bond_A": 2.137, "bader_charge_e": 2.11, "mean_born_charge_e": 3.9, "shift_against_O_pm_per_MV_per_cm": 0.51}, "Zr": {"coordination": 6.7, "bond_A": 2.146, "bader_charge_e": 2.68, "mean_born_charge_e": 5.26, "shift_against_O_pm_per_MV_per_cm": 0.48}, "O": {"coordination": 3.4, "bond_A": 2.146, "bader_charge_e": -1.34, "mean_born_charge_e": -2.63}}, "mean_stress_in_the_plane_GPa": 3.0, "vacancies'_and_guest_anions'_sites": [{"what": "anion vacancy", "bonded_sites": ["Sc", "Zr", "Zr"], "nearest_dopant_A": 2.1}], "effective_polar_frequency_per_cm": 340, "ions'_part_of_the_permittivity_33": {"linear": 12.1, "between fields of ±1 MV/cm": 12.2}}}}, "changes": {"from": "ZrO2 with Sc on 6.25% of the cation sites and compensating vacancies on 1.56% of the O sites, as a (001) film at 0% biaxial strain", "the polar phase's static permittivity normal to the film": {"r²SCAN+rVV10": 0.7, "r²SCAN": 0.8, "PBEsol": 0.7, "LDA": 0.3, "methods_agree_on_the_sign": "too close to tell"}, "the polar phase's e33, in C/m²": {"r²SCAN+rVV10": -0.31, "r²SCAN": -0.34, "PBEsol": -0.31, "LDA": -0.27, "methods_agree_on_the_sign": "yes"}, "the polar phase's d33 with its plane clamped, in pm/V": {"r²SCAN+rVV10": -1.04, "r²SCAN": -1.09, "PBEsol": -1.07, "LDA": -0.98, "methods_agree_on_the_sign": "yes"}, "the tetragonal phase's static permittivity normal to the film, with its fourfold axis in the film's plane": {"r²SCAN+rVV10": 16.7, "PBEsol": 46.1, "LDA": 9.9, "methods_agree_on_the_sign": "yes"}, "the monoclinic phase's static permittivity normal to the film, with its long axis (when stress-free) along the film's normal and its twofold axis in the film's plane": {"r²SCAN+rVV10": 0.4, "r²SCAN": 0.5, "PBEsol": 0.4, "LDA": 0.3, "methods_agree_on_the_sign": "yes"}}, "r²SCAN+rVV10_structure_of_the_polar_phase": {"cell_A": [[10.626, 0.0, 0.0], [0.0, 10.221, 0.0], [0.037, 0.027, 10.126]], "fractional_positions": {"Sc": "0.9843 0.9955 0.9969; 0.7772 0.4701 0.7382", "Zr": "0.9843 0.9911 0.5029; 0.0132 0.7570 0.7547; 0.0159 0.7596 0.2500; 0.9820 0.4929 0.9973; 0.9849 0.4932 0.4982; 0.0164 0.2550 0.7524; 0.0157 0.2570 0.2468; 0.7663 0.9892 0.7503; 0.7684 0.9956 0.2530; 0.7433 0.7682 0.0178; 0.7356 0.7563 0.5010; 0.7650 0.4924 0.2513; 0.7368 0.2574 0.0009; 0.7351 0.2559 0.4980; 0.4856 0.9929 0.9963; 0.4845 0.9961 0.4968; 0.4978 0.7645 0.7407; 0.5135 0.7586 0.2497; 0.4879 0.4918 0.0020; 0.4875 0.4905 0.5028; 0.5175 0.2595 0.7517; 0.5145 0.2589 0.2495; 0.2592 0.9943 0.7501; 0.2643 0.9918 0.2475; 0.2327 0.7587 0.0006; 0.2316 0.7576 0.4993; 0.2661 0.4899 0.7511; 0.2654 0.4920 0.2504; 0.2334 0.2586 0.0027; 0.2338 0.2579 0.4991", "O": "0.8597 0.8538 0.8765; 0.8842 0.8541 0.6268; 0.8646 0.8581 0.3772; 0.8846 0.8585 0.1291; 0.9148 0.5958 0.8251; 0.8185 0.5897 0.5693; 0.9327 0.5924 0.3210; 0.8164 0.5935 0.0733; 0.8704 0.3480 0.8739; 0.8886 0.3526 0.6220; 0.8629 0.3579 0.3734; 0.8861 0.3612 0.1241; 0.9327 0.0870 0.8146; 0.8145 0.0877 0.5707; 0.9327 0.0936 0.3257; 0.8185 0.0949 0.0760; 0.6148 0.8610 0.8748; 0.6318 0.8917 0.6258; 0.6125 0.8907 0.3755; 0.6363 0.8989 0.1266; 0.5750 0.6522 0.5871; 0.6820 0.6594 0.3228; 0.5742 0.6577 0.0705; 0.6191 0.3962 0.8737; 0.6371 0.3860 0.6231; 0.6137 0.3931 0.3743; 0.6365 0.3913 0.1255; 0.6795 0.1508 0.8266; 0.5662 0.1579 0.5716; 0.6805 0.1587 0.3219; 0.5655 0.1593 0.0699; 0.3586 0.8591 0.8712; 0.3801 0.8613 0.6196; 0.3622 0.8572 0.3715; 0.3891 0.8580 0.1207; 0.4420 0.5943 0.8251; 0.3231 0.5975 0.5782; 0.4335 0.5935 0.3263; 0.3206 0.5937 0.0743; 0.3672 0.3580 0.8755; 0.3876 0.3586 0.6258; 0.3646 0.3591 0.3761; 0.3855 0.3578 0.1258; 0.4351 0.0869 0.8171; 0.3156 0.0926 0.5702; 0.4326 0.0922 0.3202; 0.3199 0.0903 0.0683; 0.1123 0.8908 0.8753; 0.1332 0.8916 0.6253; 0.1131 0.8929 0.3757; 0.1392 0.8883 0.1274; 0.1802 0.6546 0.8231; 0.0679 0.6568 0.5744; 0.1814 0.6566 0.3242; 0.0661 0.6579 0.0710; 0.1156 0.3944 0.8746; 0.1384 0.3931 0.6248; 0.1134 0.3912 0.3738; 0.1366 0.3949 0.1247; 0.1846 0.1611 0.8220; 0.0679 0.1573 0.5718; 0.1839 0.1589 0.3196; 0.0698 0.1601 0.0713"}}, "notes_on_the_results": {"doubts": ["The methods disagree widely on the tetragonal phase's mean static permittivity: from 52.1 to 101.8."]}, "run_times": ["one phase's search with PET-MAD, and its r²SCAN+rVV10 relaxations in our DFT code, 6 runs (95 atoms): 505 to 1,779 s each on 4 vCPUs (AMD EPYC).", "one phase's r²SCAN+rVV10 relaxations in our DFT code as a clamped film, with starts and steps from PET-MAD, 3 runs (95 atoms): 151 to 1,516 s each on 8 vCPUs (Intel Xeon).", "r²SCAN+rVV10 relaxations and responses to fields and strains, for 3 phases, in our DFT code (95 atoms): 2,997 s on 16 vCPUs (Intel Xeon).", "the phases relaxed again in r²SCAN, in our DFT code, with steps from PET-MAD (95 atoms): 1,096 s on 8 vCPUs (Intel Xeon).", "r²SCAN relaxations and responses to fields and strains, for 2 phases, in our DFT code (95 atoms): 1,534 s on 16 vCPUs (Intel Xeon).", "the phases relaxed again in PBEsol, in our DFT code, with steps from PET-MAD (95 atoms): 152 s on 8 vCPUs (Intel Xeon).", "PBEsol relaxations and responses to fields and strains, for 3 phases, in our DFT code (95 atoms): 1,177 s on 16 vCPUs (Intel Xeon).", "the phases relaxed again in LDA, in our DFT code, with steps from PET-MAD (95 atoms): 391 s on 8 vCPUs (Intel Xeon).", "LDA relaxations and responses to fields and strains, for 3 phases, in our DFT code (95 atoms): 1,048 s on 16 vCPUs (Intel Xeon).", "HSE06 single points in our DFT code, with a search for lower electronic states (95 atoms): 1,230 s on 16 vCPUs (Intel Xeon)."]}